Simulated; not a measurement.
{"formula": "InNbO4", "space_group": "P2/c", "property": "point defect", "of": {"defect": "Nb on In's site"}, "method": {"name": "HSE06 supercell at one k-point, with the atoms relaxed from where r²SCAN left them after a search in PBEsol, and corrected for its size, with r²SCAN's changes of energy in a larger supercell of 240 atoms", "program": "VASP 6.6.1, with our DFT code for the band gap and the permittivities, and pydefect 0.10.1 for the correction", "known_error": "This sort of defect wasn't checked systematically, but donors' levels deeper than 0.1 eV were 0.3 eV from measured ones on average, and anion vacancies' 0.5 eV; those tests had no larger supercell and no relaxation in the hybrid."}, "notes": ["Charges from +2 to −2 were calculated, in a supercell of 96 atoms whose images lie 11.3 Å apart. There, at one mean-value k-point, away from Γ, VASP relaxed 27 defect structures with PBEsol, and then, with r²SCAN, the best at each charge that the defect held. A relaxation stops, often at its first step in the second functional, once it is predicted to gain under 4 meV more in the first or 8 meV in the second, and that gain is counted. One that runs out of steps may have up to 50 meV left. The size correction (after Kumagai and Oba) uses a static permittivity of 16 to 26 by axis.", "Where Nb has a partly filled d or f shell, its levels are less sure, since its starting structures and spins come from semilocal functionals, and a hybrid too can misplace such a shell.", "Each charge's spin was chosen at a k-point that splits degenerate levels, and in PBEsol unless another came close there, so a higher one may be the true one. Only the nearest neighbours are listed, so longer bonds may be left out.", "The remaining notes are on the crystal's structure and ground state.", "In a wide-gap oxide of Ti, V, Nb, Ta, Mo or W, the gap in r²SCAN is typically 0 to 15% below the measured edge of absorption, by our tests."], "caution": "Some of these results are doubtful; see the notes after them.", "values": {"host_band_gap_eV": 4.87, "stable_charges": [2, 1, 0, -1], "transition_levels": [{"charges": "+2/+1", "above_valence_band_eV": 3.58, "below_conduction_band_eV": 1.3}, {"charges": "+1/0", "above_valence_band_eV": 4.15, "below_conduction_band_eV": 0.73}, {"charges": "0/-1", "above_valence_band_eV": 4.65, "below_conduction_band_eV": 0.22}], "capture_of_a_carrier": {"charge_before": 1, "captures": "hole", "zero_phonon_line_eV": 3.58, "relaxation_energy_eV": 0.95, "mean_phonon_energy_meV": 84, "huang_rhys_factor": 11.4, "classical_barrier_to_nonradiative_capture_eV": 1.82, "emission_peak_if_radiative_eV": 2.63, "emission_width_at_300_K_eV": 0.69}}, "structure": {"cell": {"a": 4.858, "b": 5.798, "c": 5.153, "beta": 91.02}, "sites": [["In", "2e", 0, 0.1811, 0.25], ["Nb", "2f", 0.5, 0.6782, 0.25], ["O", "4g", 0.2403, 0.1188, 0.5985], ["O", "4g", 0.2851, 0.3974, 0.0615]], "relaxed_in": "r²SCAN", "starting_structure": "a measured one from the Crystallography Open Database"}, "ground_state": {"method": "r²SCAN", "program": "our DFT code", "energy_above_hull_meV_per_atom": 0, "magnetic_order": "none"}, "notes_on_the_results": {"notes": ["VASP then relaxed the perfect cell and five of the defect's structures in HSE06, on the same lattice. The perfect cell's atoms moved by up to 0.02 Å, which gained 0.12 eV, and the defect's structures were given the same moves beforehand. The valence-band top is the perfect cell's highest level, moved by r²SCAN's step from its k-point to the true top. The gap of 4.87 eV is HSE06's by our DFT code on r²SCAN's structure, plus the 0.07 eV by which relaxing widened it at the cell's k-point.", "With r²SCAN, VASP also relaxed the states that are stable or nearly so in a larger supercell, of 240 atoms whose images lie 15.5 Å apart, and corrected them likewise. That changed their energies by −0.01 eV at +2, −0.02 eV at +1, −0.01 eV at 0 and −0.02 eV at −1. HSE06 wasn't run in that cell, and its energies at those charges are given the same changes.", "As the Fermi level rises through the gap, the defect's charge goes from +2 to +1, then 0, then −1. (+2/+1) lies 3.58 eV above the valence-band top and 1.30 eV below the conduction-band bottom. (+1/0) lies 4.15 eV above the valence-band top and 0.73 eV below the conduction-band bottom. (0/−1) lies 4.65 eV above the valence-band top and 0.22 eV below the conduction-band bottom.", "Counting from the valence-band top, the study from r²SCAN's energies, in HSE06's gap of 4.80 eV on r²SCAN's structure, has (+2/+1) at 3.68 eV; (+1/0) at 4.08 eV.", "At a charge of +2, it has 6 O at 1.90 to 2.18 Å, where In had 6 O at 2.12 to 2.25 Å. At a charge of +1, with one unpaired electron and 82% of the atoms' spin on one Nb, it has 6 O at 1.93 to 2.18 Å, where In had 6 O at 2.12 to 2.25 Å. At a charge of 0, with two unpaired electrons and 76% of the atoms' spin on one Nb, it has 6 O at 2.08 to 2.17 Å, where In had 6 O at 2.12 to 2.25 Å. At a charge of −1, with three unpaired electrons and 76% of the atoms' spin on two Nb, it has 6 O at 2.05 to 2.16 Å, where In had 6 O at 2.12 to 2.25 Å.", "The defect's own relaxation in HSE06 gained 0.04 eV at +2, 0.05 eV at +1, 0.06 eV at 0, 0.16 eV at −1 and 0.05 eV at −2.", "At a charge of +1 the defect can capture a hole from the valence-band top, which frees 3.58 eV. The atoms then move, by 1.7 amu^½ Å in mass-weighted distance, and give 0.95 eV to phonons, so the emission peaks at 2.63 eV. Of that relaxation, 0.32 eV is the correction for the cell's size, mostly for the ions' polarisation beyond it. The motion and its forces are only those within the cell. By the forces that set off that motion, the phonons' mean energy is 84 meV, and so the Huang–Rhys factor is 11. That makes the band 0.66 eV wide at half its height in the cold, and 0.69 eV at 300 K. The two states' parabolas cross 1.8 eV up, which is the classical barrier to capture without light. Any error in HSE06's gap passes into these energies. Stiff modes rule the phonons' mean energy, so the Huang–Rhys factor is a lower bound. In our one test, HSE06 put the emission of C in GaN 0.6 eV too low.", "In the study in r²SCAN, the last electron at a charge of −1 is bound hardly more deeply, if at all, than one that traps itself in the perfect crystal, which gains 0.21 eV with its self-interaction avoided. So it may belong or pass to the host, and that charge may not be stable. In such a compound of Nb, HSE06's gap may be too wide as well as too narrow, and the levels' depths err with it."]}, "run_times": {"this_property": ["Our DFT code, r²SCAN single point (12 atoms, 72 k-points): 4 s on 4 vCPUs (AMD EPYC 9R45).", "Our DFT code, HSE06 single point with band energies (12 atoms, 36 k-points, bands at 12 k-points): 70 s on 16 vCPUs (AMD EPYC).", "Our DFT code, r²SCAN single point with band energies (12 atoms, 128 k-points, bands at 4 k-points): 10 s on 4 vCPUs (AMD EPYC).", "Our DFT code, r²SCAN DFPT Γ-point phonons, permittivity and Born charges with their ground state (12 atoms, 72 k-points, further k-points of its own for the field's response): 79 s on 4 vCPUs (Intel Xeon Platinum 8375C).", "pydefect, finite-size charge corrections, 31 runs: 2 to 4 s each on 4 vCPUs, summing to 92 s.", "Its runs, timed or not, include those on the perfect crystal, and the semilocal search for the defect's structures."]}}